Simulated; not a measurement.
{"formula": "YMg7", "space_group": "P-6m2", "property": "relaxed structure and formation energy", "method": {"name": "r²SCAN", "program": "dft", "known_error": "On alloys and other crystals with few anions or none in our tests, it missed measured formation enthalpies by 0.05 eV per atom and volumes by 1.5% on average. Its competing phases and elements may have used any of our builds. Put on one zero, their energies agreed within 0.13 meV per atom in nine of ten, but about one magnetic run in fifty ended in another state."}, "notes": ["A learned potential took the relaxation's first steps, and DFT finished it. No distortion of lower symmetry was looked for, except any that an order of spins or orbitals brings, so the crystal may be unstable against one.", "The hull is built from a list of measured and predicted phases of these elements, in the same method. Most of those were relaxed by a learned potential and then loosely by DFT, which in a few left the potential's cell as it was.", "In our tests the cohesive energies of 22 transition metals missed by 0.4 eV per atom on average, and a compound carries its elements' errors in proportion.", "The states at the Fermi level are averaged over about 0.1 eV.", "A label such as Mg1 counts that element's sites, in the structure's order.", "The formation energy is relative to hcp Y (ferromagnetic in r²SCAN, unlike the real metal; the moments lower that metal by about 40 meV per Y atom) and hcp Mg.", "The relaxed crystal is itself among the listed phases, one from the Materials Project."], "values": {"formation_energy_eV_per_atom": 0.002, "energy_above_hull_meV_per_atom": 53, "cohesive_energy_eV_per_atom": 2.01, "band_gap_eV": 0.0, "states_at_fermi_level_per_eV_per_atom": 0.56, "unenhanced_sommerfeld_coefficient_mJ_per_K2_per_mol_of_atoms": 1.33, "density_g_per_cm3": 2.21, "volume_Å3_per_atom": 24.29, "magnetic_order": "none", "dimensions_of_bonding": 3, "is_polar": false, "nearest_neighbours_Å": {"Mg–Mg": 3.18, "Y–Mg": 3.23}, "neighbours": {"Y": "12 Mg (6 at 3.23 and 6 at 3.30 Å) [anticuboctahedron]", "Mg1": "12 Mg (6 at 3.23 and 6 at 3.30 Å) [anticuboctahedron]", "Mg2": "10 Mg (4 at 3.18, 4 at 3.23 and 2 at 3.38 Å) and 2 Y at 3.30 Å [anticuboctahedron]", "Mg3": "10 Mg at 3.18 to 3.37 Å and 2 Y at 3.23 Å [anticuboctahedron]"}, "lowest_mixture_of_other_formulas": [{"formula": "Y2Mg7", "space_group": "Cmcm", "share_of_atoms": 0.562, "formation_energy_eV_per_atom": -0.092, "structure_is_by_analogy": true}, {"formula": "Mg", "share_of_atoms": 0.438}], "energy_above_that_mixture_meV_per_atom": 53}, "structure": {"cell": {"a": 6.604, "c": 5.146}, "sites": [["Y", "1a", 0, 0, 0], ["Mg", "1d", "1/3", "2/3", 0.5], ["Mg", "3j", 0.5038, 0.4962, 0], ["Mg", "3k", 0.8297, 0.1703, 0.5]], "relaxed_in": "r²SCAN", "before_relaxation": {"source": "a calculated one from the Materials Project", "space_group": "P-6m2", "cell": {"a": 6.586, "c": 5.154}, "sites": [["Y", "1a", 0, 0, 0], ["Mg", "1d", "1/3", "2/3", 0.5], ["Mg", "3j", 0.5042, 0.4958, 0], ["Mg", "3k", 0.8303, 0.1697, 0.5]]}}, "notes_on_the_results": {"notes": ["Another structure of this formula, one from Alexandria in space group I4/mmm, lies 42 meV per atom below the crystal. That structure has a formation energy of −0.040 eV per atom and 24.0 Å³ per atom, and is listed with 8 atoms in its primitive cell. On its own mesh of k-points, that structure's gap is zero in r²SCAN.", "No lower state came from starting with parallel or opposed spins."]}, "run_times": {"relaxation_and_ground_state": ["r²SCAN single point, 9 runs: from 6 s (8 atoms, 216 k-points, light settings) to 24 s (8 atoms, 189 k-points, spin-polarised, light settings) on 4 vCPUs, summing to 1.9 min.", "r²SCAN single point, 2 runs (16 atoms, spin-polarised, light settings): 16 s (144 k-points) and 24 s (126 k-points) on 16 vCPUs.", "r²SCAN relaxation, 2 runs (8 atoms): 11 s (252 k-points, 4 steps) and 35 s (640 k-points, 3 steps) on 4 vCPUs (Intel Xeon).", "r²SCAN single point with band energies (8 atoms, 288 k-points, bands at 116 k-points): 19 s on 4 vCPUs (Intel Xeon 6975P-C).", "Together these used 23 vCPU-minutes."]}}